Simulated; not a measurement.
{"formula": "CaHfIrO6", "space_group": "P-31c", "property": "magnetic ordering temperature, exchange couplings and magnons", "method": {"name": "r²SCAN linear response, with a classical Monte Carlo", "program": "The DFT code and UppASD 6.0.2", "known_error": "On insulators it came within a fifth of the measured ordering temperature for 10 of 16 in our first test, but within a quarter for only 3 of 11 in a second, where it gave 0.5 to 5 times the measured one."}, "notes": ["These values belong to the calculated collinear order, which may well not be the real one, and another order would have others.", "The spins are turned slightly, with all the electrons free to relax, and the energy is mapped on E = −Σ J e·e over pairs of unit vectors, so a positive J favours parallel spins.", "The response is on a k-mesh of 72 points, with 372 empty bands and a smearing of 0.05 eV.", "The model leaves out anisotropy, which can hold a collinear order against a small gain.", "The Curie–Weiss temperature is much rougher than an ordering temperature, and can have the wrong sign where couplings compete.", "A coupling's neighbours are the number of such pairs that an atom of its first site has, on average.", "With the same couplings, quantum spins S would have mean-field and Curie–Weiss temperatures (S + 1)/S times as large as these classical ones.", "The values leave out spin–orbit coupling.", "The remaining notes are on the crystal's structure and ground state.", "With spin–orbit coupling a gap in r²SCAN is usually too narrow, so it needn't be nearer the real one than the gap without.", "The magnetic orders were compared without spin–orbit coupling, which is strong on Ir, and can change which is lowest.", "r²SCAN can choose the wrong magnetic order, or give one to a crystal that really has none."], "caution": "Some of these results are doubtful; see the notes after them.", "structure": {"cell": {"a": 5.295, "c": 9.89}, "sites": [["Ca", "2b", 0, 0, 0], ["Hf", "2c", "1/3", "2/3", 0.25], ["Ir", "2d", "2/3", "1/3", 0.25], ["O", "12i", 0.0209, 0.3739, 0.6412]], "relaxed_in": "r²SCAN", "starting_structure": "a calculated one from the Alexandria database"}, "values": {"neel_temperature_K": null, "mean_field_temperature_K": null, "curie_weiss_temperature_K": -196, "model_keeps_the_order": false, "magnon_bandwidth_meV": null, "mean_spins_with_what_they_induce_μB": {"Ir": 2.86}, "chief_couplings": [{"pair": "Ir–Ir", "distance_Å": 5.29, "neighbours": 6, "spins": "67% opposed", "J_meV": -6.37}, {"pair": "Ir–Ir", "distance_Å": 5.81, "neighbours": 6, "spins": "67% opposed", "J_meV": -1.79}, {"pair": "Ir–Ir", "distance_Å": 7.86, "neighbours": 6, "spins": "parallel", "J_meV": -0.19}]}, "ground_state": {"method": "r²SCAN", "program": "dft", "energy_above_hull_meV_per_atom": 69, "magnetic_order": "antiferromagnetic", "kind_of_order_is_decided_in_this_method": false}, "notes_on_the_results": {"notes": ["In this calculation it is an insulator. The moment on O (0.18 μB) counts as induced, and not as a spin.", "All of one atom's couplings add up to: Ir +14.6 meV. In such a sum each counts as positive where it favours this order. The model fades them out between 7 and 14 Å, and each sum is of the faded ones, though the chief couplings are given whole. Pairs that the crystal's symmetry relates have different couplings in this order, which no Heisenberg model on a rigid lattice would give. The couplings are therefore averaged, and then add up to: Ir +15.3 meV. In the model, parallel spins lie 33 meV per spin above this order, with the structure held.", "Cooled in UppASD, the model ends in a spiral or canted state, 1.8 meV per spin below this order. That gain is 19.3% of the cooled state's energy. In that state the Ir–Ir pairs at 5.29 Å that are parallel in this order have a mean cosine of −0.71, and the Ir–Ir pairs at 5.29 Å that are opposed in this order have a mean cosine of −0.38. That is for the averaged couplings. With those that were calculated, a small turn lowers this order's energy markedly, so a canted state or another order may lie lower.", "In a classical Monte Carlo (UppASD) the cooled state orders at 23 K, against 72 K in mean field. Since that state isn't the collinear order that was calculated, neither of its temperatures is given as a value. Couplings from small turns may not hold so far from the calculated order, so they suggest only that turning some spins would lower it.", "In our tests this response put near neighbours' couplings up to about 4 meV too far in favour of the order that it started from. With couplings as weak as these, that can decide whether the order is stable, and raise its temperature and its magnons' energies and speeds.", "The remaining notes are on the crystal's structure and ground state.", "The magnetic order is undecided, since the states that were compared may fill their orbitals differently.", "The ground state's band edges weren't searched for again with spin–orbit coupling, so its gap with that may be too wide.", "Without a U, the gap in r²SCAN of a compound with moments on an open d shell can be several times too narrow."]}, "run_times": {"this_property": ["r²SCAN single point (36 atoms, 45 k-points, spin-polarised, light settings): 14 s on 16 vCPUs (AMD EPYC).", "r²SCAN single point with exchange couplings (36 atoms, 72 k-points, spin-polarised): 22 min on 16 vCPUs (AMD EPYC).", "UppASD, classical Heisenberg Monte Carlo temperature scan with the model's ground state (4 spins and 172 couplings per cell, supercells of some thousands of spins): 28 s on 16 vCPUs (Intel Xeon).", "Together these used 5.9 vCPU-hours."]}}